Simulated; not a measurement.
{"property": "core-level binding energies and their shifts (XPS)", "surface": "hydroxylated α-Al₂O₃(0001), with 15.3 bridging OH per nm²", "species": "What this step leaves on the surface.", "step": "First ligand exchange, on hydroxylated α-Al₂O₃(0001), with 15.3 bridging OH per nm²: Zr(NEtMe)₄ binds at O–H and loses NEtMe as HNEtMe", "equation": "O–H* + Zr(NEtMe)₄ → O–Zr(NEtMe)₃* + HNEtMe", "notation": "A star marks what is bound to the surface. NEtMe is ethylmethylamido.", "molecules": ["Zr(NEtMe)₄, tetrakis(ethylmethylamido)zirconium (TEMAZ)", "HNEtMe, ethylmethylamine"], "structure_from": "r²SCAN+rVV10 in our DFT code relaxed it, after a search with a learned potential. In that functional the step's energy is -2.20 eV, where a negative one is downhill. That doesn't show that the step occurs, and the product may have lower forms.", "series": ["Core levels after a step on several surfaces: Zr(NEtMe)₄ binds at X–H and loses NEtMe as HNEtMe, changing the surface", "Core levels after a step on hydroxylated α-Al₂O₃(0001), with 15.3 bridging OH per nm²: M(NEtMe)₄ binds at O–H and loses NEtMe as HNEtMe, changing the central atom M", "Core levels after a step on hydroxylated α-Al₂O₃(0001), with 15.3 bridging OH per nm²: ZrL₄ binds at O–H and loses L as HL, changing the ligand L", "Core levels after a step on hydroxylated α-Al₂O₃(0001), with 15.3 bridging OH per nm²: Zr(NEtMe)₄ loses one NEtMe after another, the first as it arrives from the gas, changing the number of ligands already lost"], "slab": "The slab was cut from the bulk crystal, with 4 Al–O₃–Al layers, of which the lowest is held. Each outer Al was replaced by three H. Its back is bare and relaxed. Here its cell has 49 Al, 84 O, 44 H, Zr, 9 C and 3 N in all, on 1.37 nm², which makes 0.73 of the added species per nm².", "definition": "A binding energy is the energy that takes one electron out of that atom's core shell, with the other electrons relaxed and the nuclei held, as in the main line of an X-ray photoelectron spectrum (XPS). It counts from the clean face's vacuum level, with the substrate's own lines held where they are on the clean face, as spectra are aligned in practice. A measured spectrum counts from the sample's Fermi level, and so lies several eV lower, so it's the distances between the lines here, the substrate's included, that compare with one. A shift is this line less the other, so that a positive one is a higher binding energy. Its initial-state part is the change in the depth of the shell's Kohn–Sham level without a hole, and its final-state part is the rest, which is negative where the hole is better screened. Satellites, multiplets and vibrations are left out.", "method": "Plane-wave PAW DFT in VASP 6.6.1, in r²SCAN, HSE06 and PBEsol, all on that one structure, with a cutoff of 450 eV, real-space projectors, Gaussian smearing of 0.05 eV, the Γ point, and the Coulomb kernel cut off across the vacuum. The PAW files are Al_GW, O, H, Zr_sv, C and N_GW. Each energy is the difference of two self-consistent total energies, with and without the hole (ΔSCF). The hole is spherical and has no spin, and the rest of the core is frozen. The runs have no spin. The electron leaves the slab. Our own classical correction turns the thin slab, with a hole in every cell, into a thick solid with one hole. It treats the hole as a charge in a layered dielectric (after Komsa and Pasquarello, Phys. Rev. Lett. 110, 095505, 2013), whose permittivity is the slab's own answer to a field in r²SCAN. With a hole the bands' fillings are held, with few or no empty bands, so VASP's warnings of too few bands and of their order are expected. The energy is minimised until a step gains under 3 meV, or for at most 16 steps (twice, if those still gain over 30), in PBEsol from the ground state's orbitals, and then in each other functional from the last one's. That aims at the state which grows out of the ground state, though where the hole pulls an empty level down, electrons can drift into it. Charges are Bader's, from critic2, and count the hole's own. They're only a rough guide to a shift, since a hole makes its atom's basin swell, and the border between two atoms of one element moves easily. So a species' gain of Bader electrons overstates what the hole draws from the slab, most of all where its atom is bonded to the surface. A bond here is a distance within about 0.4 Å of the sum of two covalent radii.", "scale": "The calculation gives only differences, so each functional is made to match one measured line of each element, which no shift depends on: Zr 3d5/2 at 178.8 eV from the Fermi level in zirconium (as given by the X-Ray Data Booklet), with HSE06 made to match r²SCAN on ZrCl4 gas instead; N 1s at 405.52 eV in NH3 gas (as given by Jana and Herbert, 2023); C 1s at 290.84 eV in CH4 gas (as given by Wang and Chong, 2025); O 1s at 539.9 eV in H2O gas (as given by Ozaki et al., 2016); Al 2p3/2 at 72.7 eV from the Fermi level in aluminium (as given by Preobrajenski et al., 2021), with HSE06 made to match r²SCAN on AlCl3 gas instead. ", "known_errors": "Our lab check was on OH, water and small molecules on oxides, half of them on TiO₂. r²SCAN missed 14 measured shifts between two lines of one element in one sample by 0.30 eV on average, or 11% of their mean size (HSE06 by 0.31 eV and PBEsol by 0.29 eV), and by 1.1 at most, and had the right sign in 14 of the 14 of 0.2 eV or more. It missed 4 distances between lines of unlike elements by 0.34 eV on average, or 0.16% (HSE06 by 0.26 eV and PBEsol by 0.53 eV), and by 0.5 at most. That met our own marks. It had no case like this one, with such a species on this sort of substrate, so these values' errors may be larger. A transition metal's own line in a compound is less sure: r²SCAN missed 6 measured shifts of Ti, Cr, Fe and Co between gases by 0.45 eV on average, or 18% (HSE06 by 0.30 eV). The scale of Zr and Al is set in a metallic crystal, and carries over to other materials less well. On such scales r²SCAN's binding energies of gases were off from measurements by -0.1 to +0.1 eV for Sn, -1.2 to -0.3 eV for Ti, -1.1 to -0.3 eV for Cr, +0.3 to +0.4 eV for Fe and +0.2 to +0.9 eV for Co (at most 0.3%), and no other element was tested. A distance between such a line and another element's has that error too, and shifts between like compounds should be surer. On the molecules by which we chose the PAW files, r²SCAN's shifts differed on average from those of all-electron PySCF, whose whole core relaxes, by 0.05 eV for Zr (2%; 4 molecules; 0.05 eV in the final-state part alone), 0.04 eV for N (1%; 8 molecules; 0.02 eV in the final-state part alone), 0.05 eV for C (1%; 10 molecules; 0.03 eV in the final-state part alone), 0.03 eV for O (2%; 8 molecules; 0.05 eV in the final-state part alone) and 0.15 eV for Al (6%; 6 molecules; 0.09 eV in the final-state part alone). In tests on a few insulators and semiconductors, a line moved by 0.03 eV on average and 0.16 at most with the holes twice as far apart, at the same coverage (21 holes, in PBEsol); by 0.03 eV on average and 0.10 at most with a thicker slab (9 holes, in PBEsol); by 0.01 eV on average and 0.08 at most with a finer k-mesh (15 holes, in PBEsol); by 0.03 eV on average and 0.13 at most with a cutoff of 600 eV and exact projectors (9 holes, in r²SCAN). Between our thin slabs of one compound, the distance of the substrate's own lines from each other varies by up to about 0.4 eV (0.7 in SrTiO₃). No shift of a surface species from a free molecule was checked against measurements, and such a one also has the error of the face's vacuum level. The lines are for this coverage, and include the field of the species in the other cells. In three PBEsol tests outside metals, a quarter of the coverage moved a line by 0.14 to 0.37 eV, or 14 to 27% of the species' change to the vacuum level. A line also depends on its structure: bonds 0.02 Å shorter moved one molecule's Hf 4f by 0.22 eV.", "doubts_on_the_structure": ["Each line's atom is described by its bonds in the structure that was used."], "substrate": {"about": "Its own lines are of a hole on one atom near the clean slab's middle, which is only 4 Å under its outermost atoms, moved by their initial-state shifts to the mean of that element's atoms there.", "binding_energy_eV": {"Al 2p3/2": {"r²SCAN": 77.52, "HSE06": 77.42, "PBEsol": 77.28}, "O 1s": {"r²SCAN": 534.24, "HSE06": 534.16, "PBEsol": 534.34}}, "standard_deviation_of_those_atoms'_levels_in_r²SCAN_eV": {"Al": 0.13, "O": 0.04}, "electronic_permittivity_in_the_slab's_middle_in_r²SCAN": 3.1, "change_of_the_vacuum_level_from_the_clean_face's_in_r²SCAN_eV": 0.57}, "lines": [{"line": "Zr 3d5/2", "atom": "Zr1", "which_is": "Zr in C9H24N3Zr, bonded to 3 N, and to 3 O of the surface", "atoms_like_it_with_itself": 1, "bond_lengths_ang": {"N": [2.09, 2.12, 2.13], "surface O": [2.07, 2.4, 2.45]}, "height_over_the_clean_face's_outermost_heavy_atom_ang": 1.8, "binding_energy_eV": {"r²SCAN": 184.42, "HSE06": 184.41, "PBEsol": 184.1}, "shifts": [{"from": "free Zr(NEtMe)4's Zr bonded to 4 N", "eV": {"r²SCAN": -0.73, "HSE06": -0.74, "PBEsol": -0.77}, "initial-state_part_in_r²SCAN_eV": -0.12, "final-state_part_in_r²SCAN_eV": -0.61}], "in_r²SCAN": {"bader_charge_without_and_with_the_hole_e": [2.5, 2.44], "species'_gain_of_bader_electrons_with_the_hole": 0.27, "correction_for_the_hole's_images_already_included_eV": 2.53}}, {"line": "N 1s", "atom": "N2", "which_is": "N in C9H24N3Zr, bonded to 2 C and Zr", "atoms_like_it_with_itself": 3, "bond_lengths_ang": {"C": [1.45, 1.46], "Zr": [2.13]}, "hydrogen_bonds": ["accepted from O, 2.11 Å from the H"], "height_over_the_clean_face's_outermost_heavy_atom_ang": 2.6, "binding_energy_eV": {"r²SCAN": 401.25, "HSE06": 401.28, "PBEsol": 401.45}, "shifts": [{"from": "free Zr(NEtMe)4's N bonded to 2 C and Zr", "eV": {"r²SCAN": -1.4, "HSE06": -1.39, "PBEsol": -1.38}, "initial-state_part_in_r²SCAN_eV": -0.77, "final-state_part_in_r²SCAN_eV": -0.63}], "in_r²SCAN": {"bader_charge_without_and_with_the_hole_e": [-1.3, -1.21], "species'_gain_of_bader_electrons_with_the_hole": 0.15, "correction_for_the_hole's_images_already_included_eV": 2.56}}, {"line": "C 1s", "atom": "C3", "which_is": "C in C9H24N3Zr, bonded to 3 H and N", "atoms_like_it_with_itself": 3, "bond_lengths_ang": {"H": [1.09, 1.1, 1.1], "N": [1.45]}, "height_over_the_clean_face's_outermost_heavy_atom_ang": 2.8, "binding_energy_eV": {"r²SCAN": 289.35, "HSE06": 289.36, "PBEsol": 289.33}, "shifts": [{"from": "free Zr(NEtMe)4's C bonded to 3 H and N (the mean of 4 such atoms, at 290.77 eV in r²SCAN, which lie from 290.72 to 290.89)", "eV": {"r²SCAN": -1.42, "HSE06": -1.44, "PBEsol": -1.41}, "initial-state_part_in_r²SCAN_eV": -0.69, "final-state_part_in_r²SCAN_eV": -0.73}], "in_r²SCAN": {"bader_charge_without_and_with_the_hole_e": [0.37, -0.76], "species'_gain_of_bader_electrons_with_the_hole": 0.11, "range_of_the_like_atoms'_initial-state_shifts_from_this_one_eV": [-0.2, 0.08], "correction_for_the_hole's_images_already_included_eV": 2.56}}, {"line": "C 1s", "atom": "C4", "which_is": "C in C9H24N3Zr, bonded to 2 H, N and C", "atoms_like_it_with_itself": 3, "bond_lengths_ang": {"H": [1.09, 1.1], "N": [1.46], "C": [1.53]}, "height_over_the_clean_face's_outermost_heavy_atom_ang": 3.6, "binding_energy_eV": {"r²SCAN": 289.35, "HSE06": 289.36, "PBEsol": 289.38}, "shifts": [{"from": "free Zr(NEtMe)4's C bonded to 2 H, N and C", "eV": {"r²SCAN": -1.43, "HSE06": -1.46, "PBEsol": -1.41}, "initial-state_part_in_r²SCAN_eV": -0.7, "final-state_part_in_r²SCAN_eV": -0.73}], "in_r²SCAN": {"bader_charge_without_and_with_the_hole_e": [0.41, -0.72], "species'_gain_of_bader_electrons_with_the_hole": 0.11, "range_of_the_like_atoms'_initial-state_shifts_from_this_one_eV": [-0.05, 0.06], "correction_for_the_hole's_images_already_included_eV": 2.63}}, {"line": "C 1s", "atom": "C5", "which_is": "C in C9H24N3Zr, bonded to 3 H and C", "atoms_like_it_with_itself": 3, "bond_lengths_ang": {"H": [1.09, 1.09, 1.1], "C": [1.53]}, "height_over_the_clean_face's_outermost_heavy_atom_ang": 3.2, "binding_energy_eV": {"r²SCAN": 288.74, "HSE06": 288.74, "PBEsol": 288.75}, "shifts": [{"from": "free Zr(NEtMe)4's C bonded to 3 H and C", "eV": {"r²SCAN": -1.35, "HSE06": -1.36, "PBEsol": -1.33}, "initial-state_part_in_r²SCAN_eV": -0.53, "final-state_part_in_r²SCAN_eV": -0.82}], "in_r²SCAN": {"bader_charge_without_and_with_the_hole_e": [-0.01, -1.08], "species'_gain_of_bader_electrons_with_the_hole": 0.09, "range_of_the_like_atoms'_initial-state_shifts_from_this_one_eV": [-0.05, 0.2], "correction_for_the_hole's_images_already_included_eV": 2.59}}, {"line": "O 1s", "atom": "O6", "which_is": "surface O bonded to H and 2 Al, and to Zr of the species", "atoms_like_it_with_itself": 1, "bond_lengths_ang": {"H": [0.98], "Al": [1.84, 2.03], "species Zr": [2.45]}, "hydrogen_bonds": ["donated to O, 2.07 Å from the H", "donated to O, 2.04 Å from the H"], "height_over_the_clean_face's_outermost_heavy_atom_ang": 0.0, "binding_energy_eV": {"r²SCAN": 535.58, "HSE06": 535.53, "PBEsol": 535.54}, "shifts": [{"from": "the substrate's own line", "eV": {"r²SCAN": 1.34, "HSE06": 1.38, "PBEsol": 1.2}, "initial-state_part_in_r²SCAN_eV": 0.93, "final-state_part_in_r²SCAN_eV": 0.41}], "in_r²SCAN": {"bader_charge_without_and_with_the_hole_e": [-1.52, -0.95], "correction_for_the_hole's_images_already_included_eV": 2.34}}, {"line": "O 1s", "atom": "O7", "which_is": "surface O bonded to H and 2 Al, and to Zr of the species", "atoms_like_it_with_itself": 1, "bond_lengths_ang": {"H": [0.97], "Al": [1.89, 1.99], "species Zr": [2.4]}, "hydrogen_bonds": ["donated to O, 1.87 Å from the H"], "height_over_the_clean_face's_outermost_heavy_atom_ang": 0.1, "binding_energy_eV": {"r²SCAN": 535.9, "HSE06": 535.86, "PBEsol": 535.87}, "shifts": [{"from": "the substrate's own line", "eV": {"r²SCAN": 1.66, "HSE06": 1.7, "PBEsol": 1.53}, "initial-state_part_in_r²SCAN_eV": 1.31, "final-state_part_in_r²SCAN_eV": 0.35}], "in_r²SCAN": {"bader_charge_without_and_with_the_hole_e": [-1.49, -0.92], "correction_for_the_hole's_images_already_included_eV": 2.34}}, {"line": "O 1s", "atom": "O8", "which_is": "surface O bonded to 2 Al, and to Zr of the species", "atoms_like_it_with_itself": 1, "bond_lengths_ang": {"Al": [1.79, 1.88], "species Zr": [2.07]}, "hydrogen_bonds": ["accepted from O, 2.13 Å from the H"], "height_over_the_clean_face's_outermost_heavy_atom_ang": 0.0, "binding_energy_eV": {"r²SCAN": 533.33, "HSE06": 533.29, "PBEsol": 533.47}, "shifts": [{"from": "the substrate's own line", "eV": {"r²SCAN": -0.91, "HSE06": -0.86, "PBEsol": -0.87}, "initial-state_part_in_r²SCAN_eV": -0.68, "final-state_part_in_r²SCAN_eV": -0.23}], "in_r²SCAN": {"bader_charge_without_and_with_the_hole_e": [-1.52, -0.89], "correction_for_the_hole's_images_already_included_eV": 2.37}}], "agreement_of_the_functionals": {"shifts_whose_sign_they_agree_on": 8, "shifts_whose_sign_they_disagree_on": 0, "their_mean_span": "0.07 eV, or 5% of the shifts' mean size"}, "clean_face's_top_atoms'_binding_energies_in_r²SCAN_eV": ["O bonded to H and 2 Al, 0.0 Å deep: 535.89", "O bonded to 4 Al, 2.2 Å deep: 534.48"], "structure": {"about": "In Å, with z along the outward normal. The atoms with lines are numbered, and the rest of the species and the slab's nearest atoms follow.", "cell_ang": [[12.576, 0.0, 0.0], [-6.288, 10.891, 0.0], [0.0, 0.0, 22.0]], "atoms": ["Zr1 0.00 0.00 0.00", "N2 1.81 0.72 0.87", "C3 2.96 -0.16 1.00", "C4 1.89 1.80 1.84", "C5 2.71 3.00 1.37", "O6 1.43 -0.94 -1.75", "O7 -1.09 -1.28 -1.71", "O8 -0.20 1.02 -1.79", "H 2.20 3.50 0.55", "H 3.71 2.69 1.03", "H 2.85 3.73 2.18", "H 2.31 1.42 2.78", "H 0.88 2.15 2.08", "H 3.91 0.34 0.73", "H 2.85 -1.03 0.35", "H 3.07 -0.52 2.03", "C -3.79 0.67 1.51", "C -2.36 0.61 2.05", "N -1.35 1.12 1.13", "C -1.37 2.56 1.08", "H -3.85 0.12 0.57", "H -4.10 1.70 1.32", "H -4.49 0.24 2.23", "H -2.30 1.15 3.00", "H -2.12 -0.44 2.27", "H -0.60 2.94 0.39", "H -1.16 3.00 2.07", "H -2.35 2.97 0.78", "C -0.64 -4.27 1.35", "C -1.24 -2.89 1.05", "N -0.32 -1.78 1.12", "C 0.25 -1.68 2.46", "H -1.35 -5.05 1.07", "H -0.41 -4.39 2.41", "H 0.29 -4.43 0.80", "H -2.07 -2.74 1.77", "H -1.70 -2.92 0.07", "H 0.99 -2.46 2.66", "H -0.53 -1.76 3.23", "H 0.74 -0.72 2.60", "H -0.71 -2.17 -1.67", "H 2.19 -0.32 -1.81", "Al 0.86 2.17 -2.65", "Al 1.80 -2.46 -2.71", "H -1.89 3.44 -0.95", "Al 0.02 -0.34 -3.07", "Al -2.67 -0.93 -2.68", "H 0.87 -3.75 -0.92", "H -1.36 -3.71 -1.76", "H 3.63 3.84 -0.95", "H -3.44 -2.30 -0.92", "H 2.48 1.63 -0.92", "H 4.57 -0.74 -0.97", "H -2.33 1.22 -1.77", "H -5.50 0.43 -0.94", "O -2.22 -4.14 -1.78", "H 3.52 -2.77 -0.93", "H -0.09 -5.89 -0.93", "H -4.33 2.33 -0.97", "O 0.48 3.72 -1.78", "O -3.08 0.60 -1.81", "O 1.19 0.73 -3.98", "O 0.41 -1.99 -3.92", "H 1.25 4.31 -1.77"]}, "run_times": ["the ground state of a slab in VASP, in PBEsol and then r²SCAN and then HSE06, with its answer to a field (190 atoms): 1,729 s on 16 vCPUs (AMD EPYC).", "a core hole of a slab in VASP, in PBEsol and then r²SCAN and then HSE06, 8 runs (190 atoms): 843 to 1,477 s each on 16 vCPUs (AMD EPYC, Intel Xeon)."]}